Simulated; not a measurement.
{"formula": "LiCaCrF6", "space_group": "P-31c", "property": "electric field gradients and quadrupole couplings", "method": {"name": "r²SCAN+U (U = 1 eV on Cr)", "program": "dft", "known_error": "In our tests on 74 crystals, none a known magnet or with a U, 83 quadrupole couplings lay typically 10% from the measured ones, but small ones can be far off, and in four salts with nearly degenerate d orbitals Fe's Mössbauer splittings were mostly 1.6 to 3 times too large."}, "notes": ["The gradients are for atoms at rest. Vzz is the tensor's principal value of largest size. A coupling is the size of eQVzz/h, for the isotope's tabulated quadrupole moment Q (Stone, IAEA, INDC(NDS)-0833, 2021).", "The gradients are those of the magnetic state, whose order, uneven filling of the orbitals or slight distortion can give a site a gradient or an asymmetry that the structure's symmetry forbids. Where it makes a site's atoms differ, the largest is given. An NQR line leaves out the hyperfine field of that order, which would split it.", "The remaining notes are on the crystal's structure and ground state.", "In our tests on five chlorides and bromides, the gap in r²SCAN with a U was up to 1.5 eV too narrow. We have tested no fluoride, whose gap may be several eV too narrow.", "r²SCAN+U can choose the wrong magnetic order, or give one to a crystal that really has none."], "caution": "The crystal's structure or ground state is in some doubt; see the notes after the results.", "values": {"sites": {"Li": {"Vzz_1e21_V_per_m2": -0.022, "asymmetry": 0.0, "Vzz_axis": "along c", "isotope": "7Li", "quadrupole_coupling_size_MHz": 0.022, "highest_NQR_line_MHz": 0.011}, "Ca": {"Vzz_1e21_V_per_m2": -1.06, "asymmetry": 0.0, "isotope": "43Ca", "quadrupole_coupling_size_MHz": 1.05, "highest_NQR_line_MHz": 0.225}, "Cr": {"Vzz_1e21_V_per_m2": 0.34, "asymmetry": 0.0, "isotope": "53Cr", "quadrupole_coupling_size_MHz": 1.24, "highest_NQR_line_MHz": 0.622}, "F": {"Vzz_1e21_V_per_m2": 7.59, "asymmetry": 0.39}}}, "structure": {"cell": {"a": 5.085, "c": 9.791}, "sites": [["Li", "2c", "1/3", "2/3", 0.25], ["Ca", "2b", 0, 0, 0], ["Cr", "2d", "2/3", "1/3", 0.25], ["F", "12i", 0.0147, 0.3633, 0.6404]], "relaxed_in": "r²SCAN+U (U = 1 eV on Cr)", "starting_structure": "a calculated one from the Materials Project"}, "ground_state": {"method": "r²SCAN+U", "program": "dft", "energy_above_hull_meV_per_atom": 0, "magnetic_order": "ferromagnetic", "kind_of_order_is_decided_in_this_method": false}, "notes_on_the_results": {"notes": ["The remaining notes are on the crystal's structure and ground state.", "The magnetic order is undecided, since the lowest states are too close to rank with confidence.", "The gap depends on the order: in r²SCAN+U and on the same k-points, another state, with opposed spins and no net moment, has a gap that is 0.06 eV wider."]}, "run_times": {"this_property": ["r²SCAN+U single point with electric field gradients (18 atoms, 256 k-points, spin-polarised): 18 s on 16 vCPUs (AMD EPYC)."]}}